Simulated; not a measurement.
{"formula": "Cr2XeF10", "space_group": "P-1", "property": "surface energy and band edges", "of": {"face": "(0 0 1)", "termination": "F, with CrF at 0.54 Å, F at 0.67 Å, F at 1.17 Å, Xe at 1.47 Å and F at 1.74 Å beneath it as cut"}, "method": {"name": "r²SCAN+U+rVV10 (U = 1 eV on Cr) on a slab, with HSE06 for the band edges that are marked so", "program": "dft", "known_error": "Magnets with a gap are untested, and on ten faces of other crystals ionisation energies were on average 0.8 eV too low in r²SCAN and 0.4 eV off in HSE06, and up to 1.7 and 1.1 too low. No slab in those tests had a U."}, "notes": ["The slab was started in the crystal's magnetic order, and no other was tried at the face.", "The band edges are the crystal's own, and leave out the face's states in the gap.", "Layers, chains or molecules can stay where the learned potential left them, with forces under the limit, so the outer atoms' moves are unsure.", "The moments are sizes, for each element's outermost atoms, however deep those lie. Each is within a sphere whose radius is about 0.4 of its atom's shortest bond, so a change in that bond at the face changes the value by that alone.", "The cut isn't flat, but goes round some atoms.", "The cut breaks 2.6 Cr–F (1.92 Å) bonds per nm², for the two new faces together.", "The slab is bare and stoichiometric. A learned potential (PET-OMat) chose its cut and starting positions, from which r²SCAN+U+rVV10 relaxed it, with its middle held. A reconstruction may have been missed.", "The values leave out spin–orbit coupling.", "The remaining notes are on the crystal's structure and ground state.", "In our tests on five chlorides and bromides, the gap in r²SCAN with a U was up to 1.5 eV too narrow. We have tested no fluoride, whose gap may be several eV too narrow.", "r²SCAN+U+rVV10 can choose the wrong magnetic order, or give one to a crystal that really has none."], "caution": "Some of these results are doubtful; see the notes after them.", "structure": {"cell": {"a": 8.357, "b": 9.118, "c": 10.274, "alpha": 77.2, "beta": 81.1, "gamma": 87.84}, "sites": [["Cr", "2i", 0.0856, 0.3406, 0.2085], ["Cr", "2i", 0.1039, 0.7443, 0.0608], ["Cr", "2i", 0.2143, 0.2522, 0.5241], ["Cr", "2i", 0.2899, 0.0802, 0.8749], ["Xe", "2i", 0.2999, 0.8784, 0.4301], ["Xe", "2i", 0.4223, 0.4843, 0.7745], ["F", "2i", 0.0554, 0.6496, 0.926], ["F", "2i", 0.0611, 0.5635, 0.1845], ["F", "2i", 0.0674, 0.1275, 0.5109], ["F", "2i", 0.0895, 0.654, 0.6744], ["F", "2i", 0.0946, 0.3886, 0.5781], ["F", "2i", 0.1066, 0.1494, 0.2291], ["F", "2i", 0.1036, 0.8394, 0.1871], ["F", "2i", 0.1306, 0.2233, 0.9204], ["F", "2i", 0.1291, 0.9287, 0.9263], ["F", "2i", 0.2213, 0.3493, 0.3395], ["F", "2i", 0.2154, 0.1389, 0.7056], ["F", "2i", 0.2541, 0.3927, 0.0827], ["F", "2i", 0.262, 0.6787, 0.4023], ["F", "2i", 0.3068, 0.7059, 0.0277], ["F", "2i", 0.3375, 0.0457, 0.0348], ["F", "2i", 0.3617, 0.0925, 0.4596], ["F", "2i", 0.405, 0.3306, 0.5222], ["F", "2i", 0.4259, 0.9627, 0.806], ["F", "2i", 0.4098, 0.7003, 0.7382], ["F", "2i", 0.4452, 0.2394, 0.8161]], "relaxed_in": "r²SCAN+U+rVV10 (U = 1 eV on Cr)", "starting_structure": "a measured one from the Crystallography Open Database", "slab": {"atoms": 156, "thickness_A": 29.7, "surface_cell": {"a": 8.36, "b": 9.12, "gamma": 87.8}}}, "values": {"surface_energy_J_per_m2": 0.27, "ionisation_energy_eV": 8.19, "electron_affinity_eV": 7.32, "ionisation_energy_hse06_eV": 9.5, "electron_affinity_hse06_eV": 6.85, "gap_at_face_eV": 0.7, "filled_surface_states_above_valence_top_eV": 0.17, "tensile_surface_stress_averaged_over_directions_N_per_m": 0.3, "outer_atoms_move_out_from_slab_middle_A": {"F": -0.99}, "moment_within_spheres_of_topmost_atoms_μB": {"Cr": 1.53}, "their_moment_within_spheres_in_the_crystal_μB": {"Cr": 1.54}}, "ground_state": {"method": "r²SCAN+U+rVV10", "program": "dft", "energy_above_hull_meV_per_atom": 3, "magnetic_order": "ferrimagnetic", "kind_of_order_is_decided_in_this_method": false}, "notes_on_the_results": {"notes": ["Relaxing moves F atoms by up to 2.3 Å, so the values are of a face that has rearranged, and may no longer end as it was cut.", "The surface energy isn't converged with thickness, or else the two slabs' spins or orbitals are in different states: a thinner slab gives 0.32 J/m².", "In HSE06 the crystal and the slab may have their open shells in different states, so its band edges are less sure.", "The surface stress isn't converged with thickness: a thinner slab gives 0.1 N/m.", "In the slab's middle, the orbitals that have a U started from the crystal's own filling. Near its faces they went on from a thinner slab's, which had started from that too. The free atoms were slightly shaken. Some or all of the outer Cr ions ended in another filling than the crystal's. The outer ions' other fillings weren't searched, and one may lie lower.", "The remaining notes are on the crystal's structure and ground state.", "The magnetic order is undecided, since the lowest states are too close to rank with confidence."]}, "run_times": {"this_property": ["The learned potential PET-OMat, first guess at the structure, which DFT may not use (52 atoms): 23 s on 4 vCPUs (Intel Xeon).", "The learned potential PET-OMat, screening and relaxations of candidate slabs, 6 runs: from 9 s (at most 96 atoms) to 14 min (at most 200 atoms, 15 faces) on 16 vCPUs, summing to 19 min.", "r²SCAN+U+rVV10 relaxation in a fixed cell, 7 runs (spin-polarised): from 4.3 min (104 atoms, 9 k-points, cell with vacuum, 7 steps) to 9.3 min (156 atoms, 9 k-points, cell with vacuum, 6 steps) on 16 vCPUs, summing to 49 min.", "r²SCAN+U+rVV10 relaxation in a fixed cell (156 atoms, 9 k-points, spin-polarised, cell with vacuum, 26 steps): 34 min on 32 vCPUs (Intel Xeon).", "r²SCAN+U+rVV10 single point, 10 runs (spin-polarised): from 41 s (52 atoms, 60 k-points) to 11 min (156 atoms, 16 k-points, cell with vacuum) on 16 vCPUs, summing to 42 min.", "r²SCAN+U+rVV10 single point with band energies, 4 runs (spin-polarised): from 30 s (52 atoms, 12 k-points, bands at 1 k-point) to 16 min (156 atoms, 12 k-points, bands at 14 k-points, cell with vacuum) on 16 vCPUs, summing to 27 min.", "HSE06 single point with band energies (52 atoms, 12 k-points, bands at 2 k-points, spin-polarised): 2.6 min on 32 vCPUs (Intel Xeon).", "HSE06 single point, 2 runs (104 atoms, 4 k-points, spin-polarised, cell with vacuum): 2.0 to 3.4 h each on 32 vCPUs.", "Together these used 229 vCPU-hours.", "These runs were for 3 cuts of its faces together."]}}